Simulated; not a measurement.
{"formula": "Sr2VN3", "space_group": "Cmcm", "property": "effective masses", "method": {"name": "r²SCAN without spin–orbit coupling or phonons, as the bare bands' conductivity masses, averaged over each edge's carriers at 300 K", "program": "The DFT code and BoltzTraP2 26.3.1", "known_error": "In our tests against HSE06 with spin–orbit coupling, r²SCAN's mean masses were 8% off for the electrons of 12 semiconductors and 13% off for the holes of nine, which were mostly too light."}, "notes": ["A carrier's mass is the harmonic mean over directions.", "The distance to the next band is the least at one k-point, among the states within 0.1 eV of the edge.", "Coordinates of k are in the reciprocal axes of the conventional cell.", "The remaining notes are on the crystal's structure and ground state.", "The gap in r²SCAN is typically 20 to 30% too narrow, by our tests."], "caution": "Some of these results are doubtful; see the notes after them.", "structure": {"cell": {"a": 11.397, "b": 6.269, "c": 5.662}, "sites": [["Sr", "8g", 0.15, 0.2712, 0.25], ["V", "4c", 0, 0.8166, 0.25], ["N", "4a", 0, 0, 0], ["N", "8g", 0.1337, 0.6712, 0.25]], "relaxed_in": "r²SCAN", "starting_structure": "a guess, made by putting other elements into a known structure and scaling its cell"}, "values": {"electron_mass_mₑ": 0.55, "electron_masses_by_direction_mₑ": {"along c": 0.22, "along b": 1.4, "along a": 4.5}, "electron_density_of_states_mass_mₑ": 1.0, "effective_density_of_conduction_states_at_300_K_per_cm3": 2.6e+19, "conduction_bottom_at": "zone-boundary point k = (1, 0, 0)", "distance_to_the_next_conduction_band_eV": 0.85, "hole_mass_mₑ": 2.3, "hole_masses_by_direction_mₑ": {"along b": 1.6, "along c": 1.9, "along a": 6.7}, "hole_density_of_states_mass_mₑ": 8.1, "effective_density_of_valence_states_at_300_K_per_cm3": 5.7e+20, "valence_top_at": "near k = (0, 0.37, 0.12)", "distance_to_the_next_valence_band_eV": 0.0}, "ground_state": {"method": "r²SCAN", "program": "dft", "energy_above_hull_meV_per_atom": 84, "magnetic_order": "none"}, "notes_on_the_results": {"notes": ["HSE06 puts the valence top at Γ, so the holes' masses may differ from these.", "The remaining notes are on the crystal's structure and ground state.", "The crystal's relaxation began in space group Cmc2_1 with 12 atoms in the primitive cell, and ended within 0.03 Å of the higher symmetry of space group Cmcm.", "The crystal lies 84 meV per atom above another structure of this formula, one from the Materials Project in space group C2/c."]}, "run_times": {"this_property": ["r²SCAN single point with band energies, 2 runs (12 atoms, 48 k-points): 13 s (bands at 1 k-point) and 16 s (bands at 58 k-points) on 4 vCPUs (Intel Xeon).", "r²SCAN single point with band energies, 5 runs (12 atoms, 48 k-points): from 10 s (bands at 258 k-points) to 16 s (bands at 320 k-points) on 16 vCPUs (AMD EPYC), summing to 67 s.", "BoltzTraP2, band interpolation and Boltzmann transport (12 atoms, 4 bands, 823 irreducible k-points): 22 s on 4 vCPUs (Intel Xeon).", "Together these used 21 vCPU-minutes."]}}